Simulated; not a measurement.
{"formula": "LaAu2", "space_group": "P6/mmm", "property": "orbital make-up of the electronic states", "method": {"name": "r²SCAN, with Löwdin's projections of the states", "program": "our DFT code", "known_error": "In our tests on 61 crystals, our DFT code and VASP agreed within 0.05 eV on a centre and 1 point on a share nine times in ten, but another choice of orbitals often changes a share by 10 to 60% of itself, and typically moves a centre by 0.1 eV, or by 0.3 for an early metal's d and 0.7 for a metal's p."}, "notes": ["Our DFT code projects the states on free atoms' orbitals, made orthogonal by Löwdin's method, and our own script averages over energy, so counts and shares are approximate.", "A shell's centre is the mean energy of the middle 80% of its filled states, over all its element's atoms, and its marks are the means around their 10% and 90% points. Its count includes its share of the bonds, so a formally empty shell has one too.", "Energies are from the Fermi level, and states are counted down to −12 eV, or −17 for La 5d. A shell may have gaps between its marks, so its centre is a mean and needn't be a level. Weight in a distant band can pull a mark far out, and the centre too.", "Densities of states are of both spins, and are converged to about 5%, except beside narrow peaks and in dips. Those at the Fermi level are averaged over about 0.1 eV, so beside a steep edge they take in its tail.", "The rest of the states lies in shells that aren't named, such as most elements' outer s, or in no orbital, as between the atoms. Most metals' empty p shells aren't projected on, so their neighbours' counts and shares take in part of that weight.", "The d shell of La is wide enough to take in part of the neighbours' states, so its weight in the filled states and at the Fermi level can be too high.", "The f shell of La is empty in the free atom, so its count is mixed in from other states, and its weight in the filled states and at the Fermi level depends much on the projection.", "These states are calculated without spin–orbit coupling, which would split Au 5d."], "values": {"filled_shells": {"La 5d": {"electrons_per_atom": 2.1, "centre_eV": -2.76, "lower_mark_eV": -6.1, "upper_mark_eV": -0.2}, "La 4f": {"electrons_per_atom": 0.2, "centre_eV": -2.24, "lower_mark_eV": -5.6, "upper_mark_eV": -0.1}, "Au 5d": {"electrons_per_atom": 9.6, "centre_eV": -4.68, "lower_mark_eV": -6.0, "upper_mark_eV": -3.3}}, "states_at_the_fermi_level_per_eV_per_atom": 0.72, "mean_states_per_eV_per_atom_in_ranges_from_the_fermi_level": {"−1.5 to 0 eV": 0.39, "−0.3 to 0 eV": 0.78, "0 to 0.3 eV": 0.75, "0 to 1.5 eV": 0.83}, "shares_at_the_fermi_level_percent": {"La 5d": 55, "La 4f": 7, "Au 5d": 5, "the rest": 32}, "states_at_the_fermi_level_per_eV_per_atom_of_its_element": {"La 5d": 1.2, "La 4f": 0.16, "Au 5d": 0.057}}, "structure": {"cell": {"a": 4.757, "c": 3.721}, "sites": [["La", "1a", 0, 0, 0], ["Au", "2d", "1/3", "2/3", 0.5]], "relaxed_in": "r²SCAN", "starting_structure": "a calculated one from the Alexandria database"}, "ground_state": {"method": "r²SCAN", "program": "our DFT code", "energy_above_hull_meV_per_atom": 0, "magnetic_order": "none"}, "notes_on_the_results": {"notes": ["Within 1.5 eV of the Fermi level the density of states, per eV and atom and averaged over about 0.1 eV, is highest (1.23) at +1.25 eV. Within 1.5 eV of the Fermi level it is lowest (0.24) at −1.20 eV.", "The remaining notes are on the crystal's structure and ground state.", "The crystal's relaxation began in space group C2/m with 6 atoms in the primitive cell, and ended within 0.03 Å of the higher symmetry of space group P6/mmm."]}, "run_times": {"this_property": ["Our DFT code, r²SCAN single point with density of states (3 atoms, 810 k-points, 4,608-point k-mesh for the density of states): 9 s on 4 vCPUs (AMD EPYC)."]}}